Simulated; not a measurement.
{"formula": "CuTiO3", "space_group": "P-1", "property": "relaxed structure and formation energy", "method": {"name": "r²SCAN", "program": "dft", "known_error": "On oxides and halides in our tests, it missed measured formation enthalpies by 0.07 eV per atom and volumes by 1% on average. Its competing phases and elements may have used one too. Put on one zero, their energies agreed within 0.13 meV per atom in nine of ten, but about one magnetic run in fifty ended in another state."}, "notes": ["A learned potential took the relaxation's first steps, and DFT finished it. No distortion of lower symmetry was looked for, except any that an order of spins or orbitals brings, so the crystal may be unstable against one.", "The hull is built from a list of measured and predicted phases of these elements, in the same method. Most of those were relaxed by a learned potential and then loosely by DFT, which in a few left the potential's cell as it was.", "In our tests the cohesive energies of 22 transition metals missed by 0.4 eV per atom on average, and a compound carries its elements' errors in proportion.", "A label such as O1 counts that element's sites, in the structure's order.", "The formation energy is relative to fcc Cu, ω-Ti (lower in r²SCAN than its usual form) and O₂ molecules.", "Its gap is called direct or indirect in the zone of the magnetic cell, which is twice as large as the crystal's primitive cell and folds its bands.", "r²SCAN can choose the wrong magnetic order, or give one to a crystal that really has none."], "caution": "Some of these results are doubtful; see the notes after them.", "values": {"formation_energy_eV_per_atom": -2.254, "energy_above_hull_meV_per_atom": 50, "cohesive_energy_eV_per_atom": 5.67, "band_gap_eV": 1.19, "gap_is_direct": false, "least_direct_gap_eV": 1.36, "density_g_per_cm3": 5.03, "volume_Å3_per_atom": 10.52, "magnetic_order": "antiferromagnetic", "kind_of_order_is_decided_in_this_method": true, "net_moment_μB_per_formula_unit": 0.0, "dimensions_of_bonding": 3, "is_polar": false, "nearest_neighbours_Å": {"Ti–O": 1.84, "Cu–O": 1.92}, "neighbours": {"Cu": "6 O (4 at 1.92 to 1.98 and 2 at 2.49 to 2.66 Å) [1 more O at 3.15 Å]", "Ti": "6 O at 1.84 to 2.11 Å [TiO₆ octahedron, uneven bonds, angles 75 to 107°]", "O1": "2 Ti at 1.95 and 2.11 Å and 2 Cu at 1.96 and 1.98 Å", "O2": "2 Ti at 1.84 and 2.09 Å and 2 Cu at 1.95 and 2.49 Å", "O3": "2 Ti at 1.85 and 2.03 Å and 2 Cu at 1.92 and 2.66 Å"}, "shortest_distances_of_other_pairs_Å": {"Cu–Ti": 2.89, "Cu–Cu": 2.91, "Ti–Ti": 2.93}, "lowest_mixture_of_other_formulas": [{"formula": "TiO2", "space_group": "I4_1/amd", "share_of_atoms": 0.6, "formation_energy_eV_per_atom": -3.326, "structure_is_from": "the Materials Project"}, {"formula": "CuO", "space_group": "C2/c", "share_of_atoms": 0.4, "formation_energy_eV_per_atom": -0.771, "structure_is_from": "the Materials Project"}], "energy_above_that_mixture_meV_per_atom": 50}, "structure": {"cell": {"a": 4.893, "b": 5.1, "c": 5.256, "alpha": 65.58, "beta": 88.07, "gamma": 63.66}, "sites": [["Cu", "2i", 0.1475, 0.2056, 0.4499], ["Ti", "2i", 0.3532, 0.791, 0.0546], ["O", "2i", 0.0454, 0.0026, 0.2476], ["O", "2i", 0.3128, 0.2398, 0.7609], ["O", "2i", 0.3889, 0.3765, 0.2067]], "relaxed_in": "r²SCAN", "before_relaxation": {"source": "a calculated one from the Alexandria database", "space_group": "P-1", "cell": {"a": 4.93, "b": 5.172, "c": 5.282, "alpha": 67.17, "beta": 87.19, "gamma": 64.59}, "sites": [["Cu", "2i", 0.1551, 0.1979, 0.4554], ["Ti", "2i", 0.3526, 0.7922, 0.0485], ["O", "2i", 0.0369, 0.0107, 0.2443], ["O", "2i", 0.3307, 0.2197, 0.7658], ["O", "2i", 0.3793, 0.3885, 0.2029]]}}, "notes_on_the_results": {"notes": ["Through its 6 O, Cu shares a face with 1 Ti, edges with 3 Cu, and corners with 9 Ti. Through its 6 O, Ti shares a face with 1 Cu, edges with 3 Ti, and corners with 9 Cu.", "The TiO₂ in the mixture lies 14 meV per atom below its usual form, which is in space group P4_2/mnm (COD 9001681).", "Another structure of this formula, one from the Materials Project in space group P4/mmm, lies 231 meV per atom above the crystal.", "Without a U, the gap in r²SCAN of a compound with moments on an open d shell can be several times too narrow."]}, "run_times": {"relaxation_and_ground_state": ["The learned potential PET-MAD, first guess at the structure, which DFT may not use (10 atoms): 13 s on 4 vCPUs (AMD EPYC).", "r²SCAN single point, 10 runs (10 atoms): from 10 s (5×5×5 k-mesh, light settings) to 25 s (5×5×5 k-mesh, spin-polarised, light settings) on 4 vCPUs (AMD EPYC), summing to 2.7 min.", "r²SCAN single point, 18 runs (spin-polarised): from 8 s to 29 s (both of those: 20 atoms, 72 k-points, light settings) on 16 vCPUs, summing to 4.3 min.", "r²SCAN relaxation, 3 runs (spin-polarised): from 16 s (10 atoms, 100 k-points, 6 steps) to 26 s (20 atoms, 196 k-points, 6 steps) on 16 vCPUs, summing to 61 s.", "r²SCAN single point with band energies, 3 runs (20 atoms, 196 k-points, spin-polarised): from 18 s (bands at 30 k-points) to 36 s (bands at 186 k-points) on 16 vCPUs (AMD EPYC), summing to 83 s.", "Together these used 2.0 vCPU-hours."]}}